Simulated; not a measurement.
{"formula": "Mg5PdAu2Sn2", "space_group": "P4/mbm", "property": "electric field gradients and quadrupole couplings", "method": {"name": "r²SCAN", "program": "our DFT code", "known_error": "These runs use's own PAW data, which differ from the ground state's."}, "notes": ["The gradients are for atoms at rest. Vzz is the tensor's principal value of largest size. A coupling is the size of eQVzz/h, for the isotope's tabulated quadrupole moment Q (Stone, IAEA, INDC(NDS)-0833, 2021). A site's number counts its element's sites in the structure's order.", "Spin–orbit coupling is left out, which can move the gradients at and beside Au and Sn. In our tests it moved some heavy elements' by next to nothing, and Bi's in Bi₂Se₃ by over half."], "caution": "Some of these results are doubtful; see the notes after them.", "structure": {"cell": {"a": 11.402, "c": 3.122}, "sites": [["Mg", "2c", 0, 0.5, 0.5], ["Mg", "8j", 0.0327, 0.1942, 0.5], ["Pd", "2a", 0, 0, 0], ["Au", "4g", 0.3627, 0.8627, 0], ["Sn", "4g", 0.1857, 0.6857, 0]], "relaxed_in": "r²SCAN", "starting_structure": "a calculated one from the Alexandria database"}, "values": {"sites": {"Mg1": {"Vzz_1e21_V_per_m2": 2.87, "asymmetry": 0.48, "isotope": "25Mg", "quadrupole_coupling_size_MHz": 13.8, "highest_NQR_line_MHz": 3.98}, "Mg2": {"Vzz_1e21_V_per_m2": 1.99, "asymmetry": 0.76, "isotope": "25Mg", "quadrupole_coupling_size_MHz": 9.59, "highest_NQR_line_MHz": 2.64}, "Pd": {"Vzz_1e21_V_per_m2": -7.61, "asymmetry": 0.0, "isotope": "105Pd", "quadrupole_coupling_size_MHz": 121, "highest_NQR_line_MHz": 36.4}, "Au": {"Vzz_1e21_V_per_m2": 11.4, "asymmetry": 0.25, "Vzz_axis": "at right angles to c", "isotope": "197Au", "quadrupole_coupling_size_MHz": 151, "highest_NQR_line_MHz": 76.1}, "Sn": {"Vzz_1e21_V_per_m2": null}}}, "ground_state": {"method": "r²SCAN", "program": "our DFT code", "energy_above_hull_meV_per_atom": 110, "magnetic_order": "none"}, "notes_on_the_results": {"notes": ["In 10²¹ V/m², Vzz comes out as −1.62 (asymmetry 0.12) at Sn. That isn't given as a value, since it changes much with the k-points.", "By Löwdin's projections in our DFT code, Au's d orbitals hold 9.80 electrons, and dxy + dx²−y² − (dxz + dyz)/2 − dz² is −0.01, with z along the axis of Vzz. These counts move charge from anions to cations, so they compare only between sites with like neighbours, and to about 0.03 electron. A positive imbalance makes Vzz more positive, but uneven p orbitals, which aren't counted, often outweigh it.", "The gradient at Pd is what is left of large parts that cancel. In our repeats of gradients over 0.3 × 10²¹ V/m² that passed our other checks, our DFT code's and VASP's sizes differed by over a quarter at 3 of 36 sites of Pd.", "The gradient at Au is less sure than the known error says. Those of linear gold(I) were 11 to 38% too small, and those of square-planar gold(III) up to 1.9 mm/s off, most of all where the measured one is near zero.", "At Mg1, Mg2 and Pd, a coarser mesh of k-points may change the gradient by up to a quarter, or by 0.04 × 10²¹ V/m² where it is small."]}, "run_times": {"this_property": ["Our DFT code, r²SCAN single point with electric field gradients (20 atoms, 500 k-points): 90 s on 4 vCPUs (Intel Xeon).", "Our DFT code, r²SCAN single point with electric field gradients on a coarser k-mesh as a check (20 atoms, 198 k-points): 50 s on 4 vCPUs (Intel Xeon).", "Our DFT code, r²SCAN single point (20 atoms, 198 k-points): 13 s on 16 vCPUs (AMD EPYC).", "Together these used 13 vCPU-minutes."]}}